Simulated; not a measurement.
{"reaction": "Zn(NMe2)(OH) → Zn(OH) + NMe2", "what": "Loss of NMe2 from (dimethylamido)(hydroxo)zinc as a radical, in the gas", "ligands": {"NMe2": "dimethylamido", "OH": "hydroxo"}, "about": "Each species is calculated as one uncharged molecule in vacuum, in its lowest form found, whatever its form in a real solid, liquid or vapour. Molecules are chosen to fill series, and some have never been made.", "series": ["Loss of X from Zn(OH)X as a radical, in the gas", "Loss of NMe2 from Zn(NMe2)Z as a radical, in the gas"], "method": {"program": "The DFT code, in Gaussian basis sets, with all electrons and scalar relativity (X2C).", "structures": "Shapes, conformers and spins were searched with the learned potential OrbMol-v2. The lowest few of each spin were then relaxed in PBE0-D3(BJ), which also gave the harmonic vibrations. That used x2c-TZVPPall on C and H, and the energies' basis on other atoms.", "energies": "Single points on those structures, each with a search for lower electronic states, in x2c-TZVPPall (quadruple zeta from K on) with added diffuse functions, and with no counterpoise correction. Open shells are unrestricted, and so is a singlet where that lowers it. Each species has the spin that is lowest in ωB97M-V, which is the main method. ωB97M(2) is a double hybrid.", "CCSD(T)": "On restricted Hartree–Fock orbitals, in x2c-TZVPPall, plus MP2's change on going to x2c-QZVPPall with added diffuse functions. Hf to Hg instead have cc-pwCVTZ-PP and cc-pwCVQZ-PP, with core potentials. The valence is correlated, with any shells just under it, and the rest is frozen. It isn't extrapolated to a complete basis.", "thermal_terms": "An ideal gas at 1 bar, of rigid rotors with PBE0-D3(BJ)'s unscaled harmonic vibrations. The entropy of modes under about 100 cm⁻¹ is damped by Grimme's formula. Only one conformer counts, so entropies and free energies of floppy molecules are rough. All the methods share these terms, and the spin–orbit shift.", "charges_and_bond_orders": "Intrinsic charges and spin populations come from the DFT code's own form of intrinsic atomic orbitals, and bond orders are Wiberg–Mayer indices in similar orbitals.", "spin_orbit_coupling": "Only degenerate radicals' first-order lowering is counted, from their PBE0 orbitals, or for a free atom from the DFT code's built-in PBE atom."}, "check_against_measurements": "This reaction counts as unchecked, as the check had too few cases like it. On 36 measured main-group bond enthalpies (nearly all to H, halogens or alkyls, and none of them to Ga or In), ωB97M-V is off by a mean of 10 kJ/mol (3.1%), and passes the marks that were set beforehand.", "check_of_the_search": "Of 139 random reactions that were searched again, with 2.5 times the effort and other random starts, 0 of 263 species and 2 of 32 saddles came out over 4 kJ/mol lower. The largest fall in a barrier was 41 kJ/mol (13%). The reaction enthalpies moved by a mean of 0.1 kJ/mol (0.04%). That leaves out 1 whose repeat hadn't ended.", "products_less_reactants": {"enthalpy_at_298_K_kJ_per_mol": {"ωB97M-V": 279.9, "PBE0-D3(BJ)": 265.3, "r²SCAN-D4": 259.0, "ωB97M(2)": 289.3, "CCSD(T)": 300.5}, "agreement": "The 5 values agree on its sign. They span 42 kJ/mol, or 15% of ωB97M-V's.", "its_parts_kJ_per_mol": {"ωB97M-V electronic energy": 291.7, "spin–orbit shift": 0.0, "PBE0-D3(BJ) zero-point energy": -13.8, "heating to 298 K": 2.0}, "PBE0-D3(BJ)_entropy_at_298_K_J_per_mol_K": 167, "ωB97M-V_Gibbs_energy_at_1_bar_kJ_per_mol": {"298 K": 230, "500 K": 196, "700 K": 163}, "D3(BJ)_dispersion's_part_of_PBE0's_value_kJ_per_mol": 6.8}, "the_broken_bond_in_PBE0-D3(BJ)": {"ligand": "NMe2", "distances_Å": {"Zn–N": 1.787}, "bond_order": 0.55, "relaxed_force_constant_N_per_m": 333, "ligand's_intrinsic_charge_e": -0.66, "ligand's_Bader_charge_e": -0.51, "electronic_energy_to_part_the_unrelaxed_fragments_kJ_per_mol": 280, "their_relaxation_afterwards_kJ_per_mol": {"the rest": -3, "the ligand": -1}}, "ceilings_on_the_rate": {"method": "A rough ceiling, as no path was searched: the equilibrium constant, times the rate at which the two products would rejoin if every collision of hard spheres 5 Å across did so, and at most kT/h. A barrier to rejoining, a change of spin or the need to line up makes the real rate lower, perhaps by powers of ten. It's the forward rate alone, in the high-pressure limit, so a small molecule at a reactor's pressure can be far slower, and a surface far faster. The rates aren't checked against measurements, and an error of 10 kJ/mol changes one 8-fold at 300 °C. The methods share their entropies, whose error can be tenfold too, and isn't in the spread.", "200 °C": {"log10_of_the_rate_per_s": {"ωB97M-V": -12.3, "PBE0-D3(BJ)": -10.7, "r²SCAN-D4": -10.0, "ωB97M(2)": -13.3, "CCSD(T)": -14.6}, "spread_across_methods_in_powers_of_ten": 4.6, "in_ωB97M-V": {"set_by": "the products' parting", "ΔH_kJ_per_mol": 278, "log10_of_the_prefactor_of_exp(−ΔH/RT)_per_s": 18.5}}, "300 °C": {"log10_of_the_rate_per_s": {"ωB97M-V": -6.9, "PBE0-D3(BJ)": -5.6, "r²SCAN-D4": -5.0, "ωB97M(2)": -7.8, "CCSD(T)": -8.8}, "spread_across_methods_in_powers_of_ten": 3.8, "in_ωB97M-V": {"set_by": "the products' parting", "ΔH_kJ_per_mol": 278, "log10_of_the_prefactor_of_exp(−ΔH/RT)_per_s": 18.4}}, "400 °C": {"log10_of_the_rate_per_s": {"ωB97M-V": -3.2, "PBE0-D3(BJ)": -2.1, "r²SCAN-D4": -1.6, "ωB97M(2)": -3.9, "CCSD(T)": -4.8}, "spread_across_methods_in_powers_of_ten": 3.2, "in_ωB97M-V": {"set_by": "the products' parting", "ΔH_kJ_per_mol": 276, "log10_of_the_prefactor_of_exp(−ΔH/RT)_per_s": 18.3}}}, "species": [{"species": "Zn(NMe2)(OH)", "name": "(dimethylamido)(hydroxo)zinc", "formula": "C2H7NOZn", "spin": "singlet", "starts_relaxed": {"by the learned potential": 32, "by DFT, until clearly higher": 1}, "in_PBE0-D3(BJ)": {"bonds_to_the_centre": [{"ligand": "NMe2", "count": 1, "distances_Å": {"Zn–N": 1.787}, "bond_order": 0.55, "relaxed_force_constant_N_per_m": 333, "ligand's_intrinsic_charge_e": -0.66}, {"ligand": "OH", "count": 1, "distances_Å": {"Zn–O": 1.759}, "bond_order": 0.49, "relaxed_force_constant_N_per_m": 369, "ligand's_intrinsic_charge_e": -0.72}], "angles_degrees": {"N–Zn–O": [174]}, "centre's_charge_e": {"intrinsic": 1.38, "Bader": 1.14}, "dipole_moment_D": 1.69, "highest_filled_level_eV": -5.89, "orbital_gap_eV": 5.07, "zero_point_energy_kJ_per_mol": 247.7, "entropy_at_298_K_J_per_mol_K": 364, "strongest_harmonic_infrared_bands_[cm⁻¹,km/mol]": [[178, 84], [720, 105], [1022, 89], [2956, 242], [2983, 126]], "atoms_Å": "Zn 0.000 0.000 0.000; C -1.927 -1.881 0.907; N -0.732 -1.128 1.176; C -0.077 -1.545 2.387; H -2.416 -1.542 -0.008; H -2.657 -1.776 1.724; H -1.727 -2.958 0.794; H 0.226 -2.604 2.355; H 0.821 -0.954 2.579; H -0.737 -1.428 3.259; O 0.632 1.237 -1.080; H 1.235 0.914 -1.749"}}, {"species": "Zn(OH)", "name": "hydroxozinc", "formula": "HOZn", "spin": "doublet", "⟨S²⟩_in_ωB97M-V": 0.754, "starts_relaxed": {"by the learned potential": 8, "by DFT, until clearly higher": 3}, "in_PBE0-D3(BJ)": {"bonds_to_the_centre": [{"ligand": "OH", "count": 1, "distances_Å": {"Zn–O": 1.813}, "bond_order": 0.51, "relaxed_force_constant_N_per_m": 268, "ligand's_intrinsic_charge_e": -0.77}], "centre's_charge_e": {"intrinsic": 0.77, "Bader": 0.61}, "centre's_intrinsic_spin_population": 0.77, "dipole_moment_D": 1.92, "highest_filled_level_eV": -6.28, "orbital_gap_eV": 3.16, "zero_point_energy_kJ_per_mol": 31.2, "entropy_at_298_K_J_per_mol_K": 252, "strongest_harmonic_infrared_bands_[cm⁻¹,km/mol]": [[592, 68], [734, 35], [3886, 44]], "atoms_Å": "Zn 0.000 0.000 0.000; O -0.788 1.020 -1.275; H -0.180 1.627 -1.703"}}, {"species": "NMe2", "name": "dimethylaminyl radical", "formula": "C2H6N", "smiles": "C[N]C", "spin": "doublet", "⟨S²⟩_in_ωB97M-V": 0.754}], "run_times": ["search over shapes, conformers and spins, with the learned potential OrbMol-v2, 3 runs (3 to 12 atoms): 11 to 38 s each on 4 vCPUs (AMD EPYC).", "PBE0-D3(BJ) relaxations and vibrations, in the DFT code, 3 runs (3 to 12 atoms): 16 to 113 s each on 4 vCPUs (AMD EPYC).", "single points in four functionals, with PBE0's charges and bond orders, in the DFT code, 3 runs (3 to 12 atoms): 23 to 93 s each on 4 vCPUs (AMD EPYC).", "CCSD(T) in a triple-zeta basis, and MP2 in a quadruple-zeta one, in the DFT code (12 atoms): 64 s on 16 vCPUs (AMD EPYC).", "CCSD(T) in a triple-zeta basis, and MP2 in a quadruple-zeta one, in the DFT code (3 atoms): 15 s on 4 vCPUs (AMD EPYC).", "CCSD(T) in a triple-zeta basis, and MP2 in a quadruple-zeta one, in the DFT code (9 atoms): 28 s on 8 vCPUs (AMD EPYC).", "PBE0-D3(BJ) single points of the two unrelaxed fragments, in the DFT code (3 atoms): 8 s on 4 vCPUs (AMD EPYC)."]}